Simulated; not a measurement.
{"material": "amorphous Ga₂Ti₂O₇ on monolayer MoSe₂", "family": "amorphous insulators on monolayer channels", "design": {"channel": "MoSe2", "host": "Ga", "guest": "Ti", "share": 0.5, "nitrogen": 0}, "what": "one periodic stack of amorphous Ga₂Ti₂O₇ and monolayer MoSe₂, with two interfaces", "formula": "Ga24Mo12Ti24H8O88Se24", "method": "A stack is periodic, with one perfect trigonal prismatic sheet of 12 formula units between the two faces of a film of the insulator. The film was melted and quenched alone by the learned potential PET-MAD, with every mass set to 25 u, and four hydrogens on each face, which extra anions balance (two H₂O in an oxide). Restraints kept it within 21 Å, the anions apart, and each hydrogen on an anion near its face. That potential, with D3's dispersion, laid the sheet on the film and set the stack's height. Then r²SCAN+rVV10 relaxed its atoms for up to about eight steps at Γ, and r²SCAN at one other k-point lined up the sheet and the film's middle by the potentials at their atoms. The insulator's edges are medians over 6 cells of the glass alone, which PET-MAD quenched and r²SCAN relaxed. They are from PBE0 with 1/ε∞ of exact exchange, in one snapshot of PET-MAD's zero-point and 300 K vibrations. The sheet is cut from the 2H crystal, as r²SCAN+rVV10 relaxes that. Its edges are the free sheet's in HSE06, each moved as spin–orbit coupling moves r²SCAN's. The code is our DFT code, but for the crystal, the spin–orbit shifts and the glass's ε∞, which are VASP's.", "check_against_measurements": {"summary": "This method failed its check, against 20 barriers for holes by photoemission on MoS₂ and WS₂ of one or more layers. A change of insulator was 1.31 eV off (root mean square), where 0.5 was allowed and predicting no change gives 1.28. The values were 1.0 eV off, and the worst, one each of TiO₂ and ZnO, 2.5 eV. Three changes of channel on silica were 0.95 eV off, against 0.57. Six conduction edges by internal photoemission were from 0.4 eV too low to 1.4 eV too high. These figures are from before hydrogen was tethered to the anions in the melt. The channel's gap, which the barrier for electrons subtracts, is unchecked, as are the density, the permittivity and the bonds.", "properties": {}}, "caveats": ["The barriers rest on the dipoles of the film's faces, which the potential and the assumed amount of hydrogen set, and the standard errors leave that out. The potential feels no long-range field, and nothing keeps a film unpolarised. So a stack's barriers are for the film's middle, between faces whose own can differ by 2 eV. An insulator that is grown on a sheet may meet it quite differently, and its screening of the sheet's gap isn't included.", "A stack has a gap if r²SCAN gives it over 0.3 eV at its one k-point. The others are averaged in, and the mean is unsound if they are the majority.", "By our own rule, a cell is partly crystallised if its cations' strongest Bragg peak is over half a perfect crystal's. Glassy ones have 0.15 to 0.4 of it, and some lie between.", "The hybrid's gaps of these glasses can miss those of real films by about 2 eV either way. Silica's is 9.9 eV against a measured 8.9 (Afanas'ev and Stesmans, 2000).", "The quick quench leaves defects in some films, such as molecules of water, or silicon with under four anions."], "this_stack": {"electron_barrier_ev": 0.275, "hole_barrier_ev": 3.287, "r2scan_gap_at_one_k_point_ev": 1.181}, "mean_of_all_stacks": {"electron_barrier_ev": 0.623, "hole_barrier_ev": 2.94, "percent_with_a_gap": 100.0}, "partly_crystallised": false, "strongest_bragg_peak_of_the_cations": 0.231, "closest_pair_across_without_hydrogen": {"atoms": "Se–O", "angstrom": 2.9}, "hydrogens_on_no_anion": 0, "oxygens_with_two_or_more_hydrogens": 1, "quench_ps": 15.6, "structure_from_learned_potential": {"lattice_angstrom": [[11.46, 0.0, 0.0], [-5.73, 9.924, 0.0], [0.0, 0.0, 24.971]], "sites_fractional": [["Mo", 0.1714, 0.6729, 0.0618], ["Se", 0.8383, 0.3385, 0.9946], ["Se", 0.8369, 0.3385, 0.1271], ["Mo", 0.3375, 0.0055, 0.061], ["Se", 0.0052, 0.6724, 0.9949], ["Se", 0.0039, 0.6717, 0.1276], ["Mo", 0.1712, 0.1711, 0.0608], ["Se", 0.8382, 0.8388, 0.9948], ["Se", 0.8376, 0.8388, 0.1271], ["Mo", 0.3381, 0.5067, 0.061], ["Se", 0.0027, 0.1704, 0.9953], ["Se", 0.0044, 0.171, 0.1265], ["Mo", 0.5047, 0.8394, 0.0611], ["Se", 0.1702, 0.5067, 0.9956], ["Se", 0.1708, 0.5048, 0.1277], ["Mo", 0.5061, 0.3394, 0.0605], ["Se", 0.1702, 0.0039, 0.995], ["Se", 0.1717, 0.0061, 0.1275], ["Mo", 0.6709, 0.6721, 0.0608], ["Se", 0.3388, 0.3402, 0.9956], ["Se", 0.3396, 0.3397, 0.1259], ["Mo", 0.836, 0.0045, 0.0612], ["Se", 0.5045, 0.6726, 0.9945], ["Se", 0.5042, 0.6724, 0.1273], ["Mo", 0.6705, 0.1719, 0.0607], ["Se", 0.3373, 0.8386, 0.995], ["Se", 0.3384, 0.8399, 0.1275], ["Mo", 0.8378, 0.5054, 0.0608], ["Se", 0.5041, 0.1719, 0.9942], ["Se", 0.5043, 0.1726, 0.1269], ["Mo", 0.0048, 0.8387, 0.0615], ["Se", 0.6721, 0.5061, 0.9941], ["Se", 0.6711, 0.5058, 0.1272], ["Mo", 0.0038, 0.3382, 0.0612], ["Se", 0.6708, 0.0056, 0.9944], ["Se", 0.6703, 0.0061, 0.1275], ["Ti", 0.0783, 0.8413, 0.4498], ["O", 0.8995, 0.7999, 0.8384], ["Ga", 0.3514, 0.8384, 0.4209], ["O", 0.3725, 0.392, 0.6016], ["O", 0.0938, 0.7136, 0.4769], ["Ga", 0.5857, 0.317, 0.8418], ["Ga", 0.3148, 0.1746, 0.4757], ["O", 0.4886, 0.9867, 0.6426], ["O", 0.7156, 0.5837, 0.4559], ["O", 0.4211, 0.2343, 0.3185], ["Ti", 0.3668, 0.4403, 0.5359], ["O", 0.6961, 0.1292, 0.5435], ["O", 0.416, 0.8152, 0.356], ["O", 0.1763, 0.662, 0.5792], ["O", 0.4425, 0.3616, 0.4898], ["Ti", 0.0445, 0.1819, 0.2628], ["O", 0.7385, 0.0047, 0.6356], ["O", 0.2638, 0.1826, 0.8947], ["O", 0.6451, 0.1993, 0.7087], ["O", 0.652, 0.7062, 0.6625], ["Ga", 0.0527, 0.6795, 0.6274], ["Ti", 0.1022, 0.5733, 0.759], ["O", 0.8509, 0.12, 0.7348], ["O", 0.6678, 0.0048, 0.2862], ["Ti", 0.8258, 0.8571, 0.4163], ["Ti", 0.0137, 0.4267, 0.6234], ["O", 0.1455, 0.3273, 0.9022], ["O", 0.8812, 0.4454, 0.7645], ["O", 0.3907, 0.4547, 0.7085], ["O", 0.3346, 0.2526, 0.7713], ["O", 0.7333, 0.8417, 0.5699], ["Ti", 0.132, 0.9646, 0.6541], ["O", 0.314, 0.1374, 0.6592], ["O", 0.5146, 0.8438, 0.5601], ["Ga", 0.1583, 0.6024, 0.5078], ["Ti", 0.1692, 0.1175, 0.7675], ["Ga", 0.7152, 0.4356, 0.5966], ["O", 0.0684, 0.2955, 0.4303], ["O", 0.959, 0.7669, 0.6427], ["O", 0.9367, 0.0973, 0.5231], ["Ga", 0.1098, 0.1801, 0.3912], ["O", 0.486, 0.1664, 0.4851], ["O", 0.52, 0.9444, 0.4542], ["O", 0.2105, 0.8587, 0.641], ["O", 0.1171, 0.2474, 0.3251], ["O", 0.0702, 0.5048, 0.8346], ["O", 0.2929, 0.4455, 0.8155], ["Ti", 0.3562, 0.8488, 0.6022], ["Ti", 0.4264, 0.4446, 0.7872], ["O", 0.9106, 0.8277, 0.4972], ["Ti", 0.7273, 0.3843, 0.7269], ["O", 0.0841, 0.3835, 0.755], ["O", 0.2454, 0.9149, 0.4045], ["O", 0.0674, 0.0168, 0.6017], ["Ga", 0.7503, 0.8899, 0.2884], ["O", 0.5671, 0.2504, 0.6097], ["O", 0.1841, 0.9814, 0.8128], ["Ga", 0.7779, 0.0287, 0.5629], ["O", 0.6124, 0.3931, 0.7716], ["O", 0.479, 0.1345, 0.8413], ["Ga", 0.8306, 0.3095, 0.52], ["O", 0.6943, 0.5132, 0.3354], ["Ga", 0.8827, 0.392, 0.8379], ["O", 0.6828, 0.8262, 0.4659], ["O", 0.5539, 0.6523, 0.7911], ["O", 0.3538, 0.9757, 0.2936], ["O", 0.9266, 0.2431, 0.2413], ["O", 0.1375, 0.1938, 0.6977], ["O", 0.3684, 0.9614, 0.5521], ["Ti", 0.3641, 0.9925, 0.8039], ["O", 0.5804, 0.8803, 0.7153], ["Ga", 0.8595, 0.0828, 0.807], ["O", 0.2627, 0.1661, 0.4045], ["O", 0.9651, 0.0197, 0.4123], ["Ti", 0.5138, 0.7867, 0.4937], ["Ti", 0.7888, 0.1983, 0.2867], ["Ti", 0.5922, 0.3079, 0.336], ["O", 0.0036, 0.4381, 0.4817], ["O", 0.1596, 0.4137, 0.6525], ["O", 0.7236, 0.9114, 0.8131], ["Ga", 0.5917, 0.128, 0.4376], ["Ga", 0.3156, 0.5574, 0.6832], ["Ga", 0.6911, 0.0661, 0.6953], ["O", 0.9015, 0.2388, 0.8427], ["O", 0.509, 0.6199, 0.5184], ["O", 0.0513, 0.1476, 0.8052], ["Ga", 0.0214, 0.9957, 0.5314], ["O", 0.6301, 0.3345, 0.4079], ["Ga", 0.3097, 0.2989, 0.6651], ["O", 0.0671, 0.9506, 0.7252], ["Ti", 0.0179, 0.2594, 0.7057], ["O", 0.1927, 0.2162, 0.2232], ["O", 0.4095, 0.7033, 0.6393], ["Ti", 0.7197, 0.7046, 0.5229], ["O", 0.7062, 0.5844, 0.5701], ["O", 0.2055, 0.2479, 0.5131], ["Ti", 0.6001, 0.8104, 0.6337], ["O", 0.91, 0.5042, 0.5983], ["O", 0.4274, 0.8661, 0.813], ["O", 0.6864, 0.2778, 0.2826], ["O", 0.2212, 0.4714, 0.5265], ["O", 0.4821, 0.3962, 0.8581], ["O", 0.7463, 0.3847, 0.8739], ["O", 0.0714, 0.5764, 0.6841], ["O", 0.5383, 0.1044, 0.3657], ["Ti", 0.0124, 0.8215, 0.7849], ["Ti", 0.4926, 0.9615, 0.3178], ["Ga", 0.4692, 0.125, 0.6726], ["O", 0.3246, 0.7013, 0.4684], ["O", 0.1326, 0.0013, 0.3177], ["Ga", 0.6132, 0.4001, 0.4735], ["Ti", 0.2912, 0.0554, 0.3441], ["Ga", 0.7424, 0.7634, 0.8004], ["O", 0.0923, 0.7197, 0.779], ["O", 0.7184, 0.3789, 0.5248], ["O", 0.9126, 0.4936, 0.3893], ["O", 0.7788, 0.232, 0.4488], ["Ti", 0.9287, 0.3541, 0.4097], ["O", 0.9655, 0.3084, 0.5639], ["O", 0.73, 0.4919, 0.6706], ["Ga", 0.1024, 0.3514, 0.8334], ["Ga", 0.8133, 0.5785, 0.3961], ["O", 0.1668, 0.0029, 0.4939], ["Ga", 0.7934, 0.6804, 0.6747], ["O", 0.9288, 0.0021, 0.2714], ["O", 0.3054, 0.6487, 0.7455], ["O", 0.8329, 0.725, 0.7459], ["O", 0.7359, 0.8291, 0.3565], ["O", 0.6648, 0.7406, 0.248], ["O", 0.3888, 0.031, 0.7373], ["Ti", 0.485, 0.7789, 0.7726], ["O", 0.8721, 0.2452, 0.3493], ["Ti", 0.077, 0.2962, 0.5057], ["Ga", 0.5298, 0.124, 0.5551], ["O", 0.9316, 0.765, 0.3982], ["O", 0.8991, 0.2971, 0.6653], ["H", 0.2739, 0.2394, 0.2429], ["H", 0.046, 0.9788, 0.2998], ["H", 0.6952, 0.576, 0.3092], ["H", 0.7011, 0.7569, 0.2122], ["H", 0.3977, 0.3212, 0.8741], ["H", 0.2343, 0.4036, 0.9074], ["H", 0.1978, 0.2142, 0.8966], ["H", 0.2256, 0.1013, 0.8732]]}, "structure_after_r2scan": {"lattice_angstrom": [[11.46, 0.0, 0.0], [-5.73, 9.924, 0.0], [0.0, 0.0, 24.971]], "sites_fractional": [["Mo", 0.1799, 0.6803, 0.0657], ["Se", 0.8479, 0.3465, 0.998], ["Se", 0.8459, 0.3468, 0.1312], ["Mo", 0.3467, 0.0133, 0.0649], ["Se", 0.0143, 0.6805, 0.9984], ["Se", 0.0125, 0.6792, 0.1319], ["Mo", 0.1806, 0.1794, 0.0649], ["Se", 0.8467, 0.8464, 0.9986], ["Se", 0.8459, 0.8451, 0.1319], ["Mo", 0.3467, 0.5143, 0.0651], ["Se", 0.0109, 0.177, 0.9993], ["Se", 0.0135, 0.1783, 0.131], ["Mo", 0.5134, 0.8471, 0.0651], ["Se", 0.1789, 0.5142, 0.9993], ["Se", 0.1795, 0.5126, 0.1321], ["Mo", 0.5151, 0.3475, 0.0641], ["Se", 0.1789, 0.0115, 0.9987], ["Se", 0.1807, 0.0133, 0.1317], ["Mo", 0.6798, 0.6793, 0.0648], ["Se", 0.3474, 0.3484, 0.9989], ["Se", 0.3495, 0.3479, 0.1304], ["Mo", 0.845, 0.0114, 0.0657], ["Se", 0.5133, 0.6804, 0.9983], ["Se", 0.5133, 0.6802, 0.1314], ["Mo", 0.6802, 0.1801, 0.0645], ["Se", 0.3463, 0.8461, 0.9986], ["Se", 0.3471, 0.8476, 0.1319], ["Mo", 0.847, 0.5133, 0.0645], ["Se", 0.5134, 0.1796, 0.9976], ["Se", 0.5138, 0.1807, 0.1311], ["Mo", 0.0133, 0.8461, 0.0654], ["Se", 0.6813, 0.5142, 0.9975], ["Se", 0.6803, 0.5127, 0.1312], ["Mo", 0.0128, 0.3458, 0.0653], ["Se", 0.6802, 0.0128, 0.9983], ["Se", 0.6794, 0.0139, 0.1319], ["Ti", 0.0769, 0.8418, 0.4474], ["O", 0.8994, 0.8006, 0.8364], ["Ga", 0.3484, 0.8375, 0.4196], ["O", 0.3688, 0.3895, 0.6004], ["O", 0.0911, 0.713, 0.4748], ["Ga", 0.5863, 0.3172, 0.8404], ["Ga", 0.3119, 0.1724, 0.475], ["O", 0.482, 0.9816, 0.6403], ["O", 0.7114, 0.5815, 0.4555], ["O", 0.4182, 0.2333, 0.3162], ["Ti", 0.3645, 0.4388, 0.5344], ["O", 0.6941, 0.1286, 0.5429], ["O", 0.4142, 0.8156, 0.355], ["O", 0.1733, 0.661, 0.5765], ["O", 0.4393, 0.3595, 0.4891], ["Ti", 0.0433, 0.1811, 0.2601], ["O", 0.7343, 0.0023, 0.6344], ["O", 0.2674, 0.1891, 0.8943], ["O", 0.6438, 0.1948, 0.7073], ["O", 0.65, 0.7053, 0.6619], ["Ga", 0.0499, 0.6757, 0.6256], ["Ti", 0.1001, 0.5704, 0.757], ["O", 0.8525, 0.1162, 0.7343], ["O", 0.6627, 0.0016, 0.284], ["Ti", 0.8271, 0.8586, 0.417], ["Ti", 0.0091, 0.4207, 0.6226], ["O", 0.1427, 0.3271, 0.9018], ["O", 0.8801, 0.4406, 0.7623], ["O", 0.3898, 0.4524, 0.7067], ["O", 0.3361, 0.2525, 0.769], ["O", 0.727, 0.8387, 0.5687], ["Ti", 0.1293, 0.961, 0.6525], ["O", 0.3123, 0.1332, 0.6577], ["O", 0.5097, 0.842, 0.558], ["Ga", 0.1542, 0.5997, 0.5055], ["Ti", 0.1712, 0.1163, 0.767], ["Ga", 0.7122, 0.4332, 0.5956], ["O", 0.0626, 0.29, 0.429], ["O", 0.957, 0.7641, 0.6416], ["O", 0.9325, 0.0941, 0.5227], ["Ga", 0.1083, 0.1767, 0.3897], ["O", 0.4855, 0.1663, 0.4835], ["O", 0.5171, 0.9423, 0.4529], ["O", 0.207, 0.8549, 0.6393], ["O", 0.1075, 0.2416, 0.3244], ["O", 0.0708, 0.5046, 0.8321], ["O", 0.2928, 0.4451, 0.8137], ["Ti", 0.3521, 0.8463, 0.5991], ["Ti", 0.4269, 0.4451, 0.786], ["O", 0.9066, 0.8243, 0.4979], ["Ti", 0.7264, 0.3809, 0.725], ["O", 0.0847, 0.3822, 0.7534], ["O", 0.2428, 0.9137, 0.4032], ["O", 0.065, 0.015, 0.6005], ["Ga", 0.7491, 0.8903, 0.2869], ["O", 0.5649, 0.2478, 0.6085], ["O", 0.1837, 0.9788, 0.8116], ["Ga", 0.7742, 0.0266, 0.5619], ["O", 0.6122, 0.39, 0.7695], ["O", 0.4802, 0.1342, 0.8385], ["Ga", 0.8279, 0.3089, 0.5181], ["O", 0.6903, 0.517, 0.3337], ["Ga", 0.8834, 0.392, 0.8366], ["O", 0.6799, 0.8225, 0.4654], ["O", 0.5521, 0.6522, 0.7887], ["O", 0.3477, 0.973, 0.2927], ["O", 0.9253, 0.2468, 0.2425], ["O", 0.1387, 0.193, 0.6966], ["O", 0.3653, 0.9611, 0.5496], ["Ti", 0.3631, 0.9906, 0.8031], ["O", 0.5777, 0.8794, 0.7141], ["Ga", 0.8619, 0.0819, 0.8075], ["O", 0.2643, 0.1674, 0.4035], ["O", 0.9768, 0.0166, 0.418], ["Ti", 0.5103, 0.7831, 0.4923], ["Ti", 0.7848, 0.1955, 0.2853], ["Ti", 0.5901, 0.3132, 0.3334], ["O", 0.9998, 0.4364, 0.4796], ["O", 0.1566, 0.4113, 0.6507], ["O", 0.725, 0.9116, 0.8122], ["Ga", 0.5886, 0.1249, 0.4358], ["Ga", 0.3142, 0.5532, 0.6809], ["Ga", 0.6946, 0.0652, 0.6954], ["O", 0.903, 0.2401, 0.8406], ["O", 0.5045, 0.6175, 0.5177], ["O", 0.0539, 0.1485, 0.8041], ["Ga", 0.0195, 0.9946, 0.5298], ["O", 0.627, 0.3358, 0.4056], ["Ga", 0.3102, 0.2956, 0.6639], ["O", 0.0676, 0.95, 0.7239], ["Ti", 0.0181, 0.2562, 0.705], ["O", 0.197, 0.2135, 0.2256], ["O", 0.4075, 0.6997, 0.6372], ["Ti", 0.7173, 0.7021, 0.5221], ["O", 0.702, 0.5819, 0.5699], ["O", 0.2008, 0.2435, 0.5117], ["Ti", 0.5971, 0.808, 0.6327], ["O", 0.9065, 0.5003, 0.598], ["O", 0.4236, 0.8619, 0.8113], ["O", 0.683, 0.2766, 0.2823], ["O", 0.2184, 0.4684, 0.5239], ["O", 0.4827, 0.3961, 0.8557], ["O", 0.7472, 0.3858, 0.8719], ["O", 0.0678, 0.5719, 0.6819], ["O", 0.5305, 0.1006, 0.3647], ["Ti", 0.0127, 0.8211, 0.7838], ["Ti", 0.4884, 0.9603, 0.3158], ["Ga", 0.4678, 0.1207, 0.6717], ["O", 0.3211, 0.6993, 0.4664], ["O", 0.1282, 0.0011, 0.3196], ["Ga", 0.6095, 0.3968, 0.4722], ["Ti", 0.2913, 0.0564, 0.3429], ["Ga", 0.7408, 0.7632, 0.7988], ["O", 0.0898, 0.7164, 0.7765], ["O", 0.7166, 0.3791, 0.5236], ["O", 0.9059, 0.4891, 0.3873], ["O", 0.7743, 0.2306, 0.4476], ["Ti", 0.9244, 0.3505, 0.4073], ["O", 0.9623, 0.3071, 0.5618], ["O", 0.7277, 0.4902, 0.6696], ["Ga", 0.1036, 0.3515, 0.833], ["Ga", 0.8076, 0.5754, 0.3947], ["O", 0.1651, 0.0, 0.4932], ["Ga", 0.7912, 0.6783, 0.6737], ["O", 0.9248, 0.0018, 0.2675], ["O", 0.3022, 0.645, 0.7426], ["O", 0.8316, 0.7253, 0.7444], ["O", 0.7447, 0.8516, 0.3579], ["O", 0.6646, 0.7212, 0.2608], ["O", 0.3849, 0.0278, 0.736], ["Ti", 0.4793, 0.7748, 0.7703], ["O", 0.8614, 0.2349, 0.3498], ["Ti", 0.0734, 0.2931, 0.504], ["Ga", 0.5278, 0.1218, 0.5537], ["O", 0.9265, 0.7617, 0.3977], ["O", 0.8956, 0.2884, 0.664], ["H", 0.2782, 0.2415, 0.2462], ["H", 0.0472, 0.9756, 0.2974], ["H", 0.6863, 0.5808, 0.3087], ["H", 0.6654, 0.7137, 0.2224], ["H", 0.3986, 0.323, 0.8731], ["H", 0.2261, 0.407, 0.9112], ["H", 0.2013, 0.2208, 0.898], ["H", 0.2246, 0.1035, 0.8757]]}, "definitions": "The barrier for holes is the channel's valence edge less the insulator's, and that for electrons is the insulator's conduction edge less the channel's. By our own rule, the glass's valence edge passes over one filled level for every 20 anions, which in oxides usually puts it 0.2 to 0.7 eV under the highest, and with nitrogen can put it further. Its conduction edge passes over up to as many empty levels that are spread over fewer than ten atoms.", "run_times": ["r²SCAN and HSE06 on the channel in our DFT code, 2 runs (3 to 12 atoms): 10 to 58 s each on 16 vCPUs (AMD EPYC).", "melt, quench and vibrations of the glass with PET-MAD, 6 runs (110 atoms): 2,395 to 4,242 s each on 4 vCPUs (AMD EPYC).", "r²SCAN relaxation of the glass in our DFT code, 6 runs (110 atoms): 220 to 949 s each on 16 vCPUs (AMD EPYC, Intel Xeon).", "levels of the glass in our DFT code, once with HSE06 and twice with dielectric-dependent PBE0, 6 runs (110 atoms): 337 to 811 s each on 16 vCPUs (AMD EPYC, Intel Xeon).", "melt and quench of the film with PET-MAD, 16 runs (144 atoms): 2,376 to 3,022 s each on 4 vCPUs (AMD EPYC).", "relaxation of the sheet on the film with PET-MAD and D3, 16 runs (180 atoms): 436 to 710 s each on 4 vCPUs (AMD EPYC).", "r²SCAN+rVV10 relaxation of the stack in our DFT code, 16 runs (180 atoms): 80 to 238 s each on 16 vCPUs (AMD EPYC, Intel Xeon)."]}